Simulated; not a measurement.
{"formula": "Y2AgZn16", "space_group": "R3m", "property": "relaxed structure and formation energy", "method": {"name": "r²SCAN", "program": "dft", "known_error": "On alloys and other crystals with few anions or none in our tests, it missed measured formation enthalpies by 0.05 eV per atom and volumes by 1.5% on average. Its competing phases and elements may have used any of our builds. Put on one zero, their energies agreed within 0.13 meV per atom in nine of ten, but about one magnetic run in fifty ended in another state."}, "notes": ["A learned potential took the relaxation's first steps, and DFT finished it. No distortion of lower symmetry was looked for, except any that an order of spins or orbitals brings, so the crystal may be unstable against one.", "The hull is built from a list of measured and predicted phases of these elements, in the same method. Most of those were relaxed by a learned potential and then loosely by DFT, which in a few left the potential's cell as it was.", "In our tests the cohesive energies of 22 transition metals missed by 0.4 eV per atom on average, and a compound carries its elements' errors in proportion.", "The states at the Fermi level are averaged over about 0.1 eV.", "A label such as Y1 counts that element's sites, in the structure's order.", "The formation energy is relative to hcp Y (ferromagnetic in r²SCAN, unlike the real metal; the moments lower that metal by about 40 meV per Y atom), fcc Ag and hcp Zn.", "Our list of phases has no other structure of this formula, so none was compared."], "structure": {"cell": {"a": 8.887, "c": 13.017}, "sites": [["Y", "3a", 0, 0, 0], ["Y", "3a", 0, 0, 0.3235], ["Ag", "3a", 0, 0, 0.5638], ["Zn", "3a", 0, 0, 0.7679], ["Zn", "9b", 0.1625, 0.8375, 0.1486], ["Zn", "9b", 0.1677, 0.8323, 0.4952], ["Zn", "9b", 0.1711, 0.8289, 0.8419], ["Zn", "18c", 0.0376, 0.3707, 0.3284]], "relaxed_in": "r²SCAN", "before_relaxation": {"source": "a calculated one from the Alexandria database", "space_group": "R3m", "cell": {"a": 9.003, "c": 13.205}, "sites": [["Y", "3a", 0, 0, 0], ["Y", "3a", 0, 0, 0.3253], ["Ag", "3a", 0, 0, 0.5643], ["Zn", "3a", 0, 0, 0.769], ["Zn", "9b", 0.162, 0.838, 0.148], ["Zn", "9b", 0.1676, 0.8324, 0.4959], ["Zn", "9b", 0.1724, 0.8276, 0.8438], ["Zn", "18c", 0.0361, 0.3694, 0.3291]]}}, "values": {"formation_energy_eV_per_atom": -0.276, "energy_above_hull_meV_per_atom": 0, "cohesive_energy_eV_per_atom": 2.1, "band_gap_eV": 0.0, "states_at_fermi_level_per_eV_per_atom": 0.27, "unenhanced_sommerfeld_coefficient_mJ_per_K2_per_mol_of_atoms": 0.63, "density_g_per_cm3": 7.45, "volume_Å3_per_atom": 15.62, "magnetic_order": "none", "dimensions_of_bonding": 3, "is_polar": true, "nearest_neighbours_Å": {"Zn–Zn": 2.52, "Ag–Zn": 2.66, "Y–Zn": 3.02, "Y–Ag": 3.13}, "neighbours": {"Y1": "19 Zn at 3.02 to 3.39 Å", "Y2": "1 Ag at 3.13 Å and 18 Zn at 3.14 to 3.41 Å", "Ag": "13 Zn at 2.66 to 2.92 Å and 1 Y at 3.13 Å", "Zn1": "1 Ag at 2.66 Å, 12 Zn (3 at 2.67, 3 at 2.80 and 6 at 2.97 Å) and 1 Y at 3.02 Å", "Zn2": "8 Zn at 2.52 to 2.71 Å, 1 Ag at 2.84 Å and 3 Y (1 at 3.16, 1 at 3.34 and 1 at 3.38 Å) [distorted icosahedron]", "Zn3": "9 Zn at 2.55 to 2.67 Å, 1 Ag at 2.73 Å and 2 Y at 3.39 and 3.41 Å [icosahedron]", "Zn4": "9 Zn at 2.52 to 2.80 Å and 3 Y (1 at 3.16, 1 at 3.34 and 1 at 3.38 Å) [distorted icosahedron]", "Zn5": "9 Zn at 2.55 to 2.97 Å, 1 Ag at 2.92 Å and 2 Y at 3.14 Å [distorted icosahedron]"}, "lowest_mixture_of_other_formulas": [{"formula": "Y2Zn17", "space_group": "R-3m", "share_of_atoms": 0.5, "formation_energy_eV_per_atom": -0.283, "structure_is_from": "the Materials Project"}, {"formula": "Y2Ag2Zn15", "space_group": "R-3m", "share_of_atoms": 0.5, "formation_energy_eV_per_atom": -0.268, "structure_is_from": "Alexandria"}], "energy_above_that_mixture_meV_per_atom": 0}, "notes_on_the_results": {"notes": ["The relaxed crystal is itself among the listed phases, one from Alexandria.", "No lower state came from starting with parallel or opposed spins."]}, "run_times": {"relaxation_and_ground_state": ["The learned potential PET-MAD, first guess at the structure, which DFT may not use (19 atoms): 11 s on 4 vCPUs (AMD EPYC).", "r²SCAN single point, 9 runs: from 13 s (19 atoms, 112 k-points, light settings) to 2.6 min (19 atoms, 112 k-points, spin-polarised, light settings) on 4 vCPUs, summing to 7.7 min.", "r²SCAN single point, 3 runs: from 17 s (19 atoms, 400 k-points) to 43 s (38 atoms, 64 k-points, spin-polarised, light settings) on 16 vCPUs (AMD EPYC), summing to 97 s.", "r²SCAN relaxation (19 atoms, 175 k-points, 4 steps): 67 s on 4 vCPUs (Intel Xeon 6975P-C).", "r²SCAN single point with band energies (19 atoms, 175 k-points, bands at 98 k-points): 92 s on 4 vCPUs (Intel Xeon 6975P-C).", "Together these used 68 vCPU-minutes."]}}